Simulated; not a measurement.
{"formula": "Ni2RuPt3", "space_group": "Cmmm", "property": "plasma frequency and Fermi velocity", "method": {"name": "r²SCAN", "program": "The DFT code and BoltzTraP2 26.3.1", "known_error": "In our tests on 28 metals, its plasma frequencies missed the measured ones by 13% in the median and were mostly too high, most of all in the magnets Fe and FeSn, at 1.7 and 2.6 times the measured."}, "notes": ["BoltzTraP2 interpolated the bands from 1367 irreducible k-points. The sums over the Fermi surface are at 300 K, without spin–orbit coupling. The plasma frequency is Drude's, unscreened. All electrons are taken to have one mean free path λ, which isn't calculated. Correlations that make electrons heavier are left out.", "These are the figures of the magnetic order that is given, and can change much with that order.", "The remaining notes are on the crystal's structure and ground state.", "The magnetic orders were compared without spin–orbit coupling, which is strong on Ru, and can change which is lowest.", "r²SCAN can give a metal moments that are too large, or that the real one lacks, and can choose the wrong order."], "values": {"plasma_frequency_eV": 4.09, "rms_fermi_velocity_1e5_m_per_s": 2.87, "resistivity_times_mean_free_path_1e-16_ohm_m2": 9.39, "lowest_plasma_frequency_eV": 3.95, "highest_plasma_frequency_eV": 4.16, "resistivity_times_mean_free_path_along_best_axis_1e-16_ohm_m2": 8.95, "resistivity_times_mean_free_path_along_worst_axis_1e-16_ohm_m2": 9.97, "spin_polarisation_of_current_percent": -1}, "structure": {"cell": {"a": 3.815, "b": 11.47, "c": 7.454}, "sites": [["Ni", "2a", 0, 0, 0], ["Ni", "2d", 0, 0, 0.5], ["Ni", "4i", 0, 0.3313, 0], ["Ru", "4j", 0, 0.3291, 0.5], ["Pt", "4l", 0, 0.5, 0.2453], ["Pt", "8n", 0, 0.1651, 0.2443]], "relaxed_in": "r²SCAN", "starting_structure": "a calculated one from the Alexandria database"}, "ground_state": {"method": "r²SCAN", "program": "dft", "energy_above_hull_meV_per_atom": 56, "magnetic_order": "ferromagnetic"}, "notes_on_the_results": {"notes": ["The plasma frequency is 4.16 eV along b, 4.16 along a and 3.95 along c, with a root mean square of 4.09.", "The resistivity times λ is 8.95 × 10⁻¹⁶ Ω m² along a, 9.30 along b and 9.97 along c, with a harmonic mean of 9.39.", "The mean plasma frequency is 2.89 eV for the majority spin and 2.91 eV for the minority spin, which add in squares. In these sums the two spins have 0.44 and 0.62 states per eV and atom, with root-mean-square velocities of 3.15 and 2.66 × 10⁵ m/s. With one relaxation time, the current's spin polarisation is 1%, in favour of the minority spin."]}, "run_times": {"this_property": ["r²SCAN single point with band energies, 11 runs (12 atoms, 540 k-points, spin-polarised): from 31 s (bands at 342 k-points) to 75 s (bands at 88 k-points) on 16 vCPUs, summing to 7.8 min.", "BoltzTraP2, band interpolation and Boltzmann transport, 4 runs (12 atoms, 25 bands): from 8 s (88 irreducible k-points) to 22 s (1,367 irreducible k-points) on 4 vCPUs (AMD EPYC), summing to 47 s.", "Together these used 2.1 vCPU-hours."]}}